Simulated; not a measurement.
{"formula": "Ca2CmNbO6", "space_group": "Pc", "property": "band gap", "method": {"name": "HSE06, without phonons or spin–orbit coupling, but for the values that name the coupling", "program": "dft", "known_error": "We have no test on such magnets, and in our tests on four magnetic dioxides of actinides HSE06 missed the measured gap by 0.3 eV on average."}, "notes": ["Whether the gap is direct is judged in the zone of the magnetic cell, which is twice as large as the crystal's primitive cell and folds its bands.", "That is with the moments along c, and is only an estimate, since a magnet's band edges may be other states in the two methods.", "The remaining notes are on the crystal's structure and ground state.", "Nearly all the compounds of Cm from which the hull is built are copies of like elements' compounds, so a missing competing phase is likelier than usual.", "r²SCAN can choose the wrong magnetic order, or give one to a crystal that really has none."], "caution": "The crystal's structure or ground state is in some doubt; see the notes after the results.", "structure": {"cell": {"a": 5.587, "b": 5.881, "c": 9.827, "beta": 124.35}, "sites": [["Ca", "2a", 0, 0.1939, 0], ["Ca", "2a", 0.2292, 0.2462, 0.7465], ["Cm", "2a", 0.4565, 0.3102, 0.4907], ["Nb", "2a", 0.729, 0.2472, 0.2453], ["O", "2a", 0.0814, 0.0732, 0.3057], ["O", "2a", 0.39, 0.4274, 0.1943], ["O", "2a", 0.4942, 0.0401, 0.6744], ["O", "2a", 0.6208, 0.3049, 0.0182], ["O", "2a", 0.8322, 0.1904, 0.476], ["O", "2a", 0.9819, 0.474, 0.8217]], "relaxed_in": "r²SCAN", "starting_structure": "a guess, made by putting other elements into another crystal's structure, with its cell estimated from like compounds, by learned potentials and a fit to DFT's volumes"}, "values": {"band_gap_eV": 4.93, "gap_type": "indirect", "least_direct_gap_eV": 5.06, "band_gap_with_spin_orbit_eV": 4.34}, "ground_state": {"method": "r²SCAN", "program": "dft", "energy_above_hull_meV_per_atom": 1, "band_gap_eV": 3.49, "band_gap_with_spin_orbit_eV": 2.91, "magnetic_order": "antiferromagnetic", "kind_of_order_is_decided_in_this_method": false}, "notes_on_the_results": {"notes": ["The gap with spin–orbit coupling is HSE06's, less the 0.59 eV that the coupling takes from the gap in r²SCAN on this structure.", "The remaining notes are on the crystal's structure and ground state.", "The magnetic order is undecided, since the lowest states are too close to rank with confidence.", "The gap depends on the order: in r²SCAN and on the same k-points, another state, with a net moment of 7.0 μB per formula unit, has a gap that is 0.17 eV narrower.", "The ground state's band edges weren't searched for again with spin–orbit coupling, so its gap with that may be too wide."]}, "run_times": {"this_property": ["HSE06 single point with band energies (40 atoms, 12 k-points, bands at 4 k-points, spin-polarised): 6.7 min on 32 vCPUs (Intel Xeon)."]}}